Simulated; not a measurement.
{"formula": "AgPSe3F6", "space_group": "C2/m", "property": "band gap under pressure", "method": {"name": "r²SCAN+rVV10, from cells of slightly less and more volume with the shape and atoms relaxed, at 0 K", "program": "dft", "known_error": "In our tests of r²SCAN on nine mostly stiff crystals without moments, the gap's dE/d ln V was on average 1.0 eV from the measured one and its dE/dP 7 meV per GPa, though a soft crystal's error per GPa can be many times that."}, "notes": ["Its molecules, chains or layers are only weakly bound to one another, so the modulus, and any slope per GPa, is rough.", "The remaining notes are on the crystal's structure and ground state.", "r²SCAN+rVV10 puts Cu's and Ag's filled d levels too high, so such a compound's gap is typically 1 to 2 eV too narrow, and can close."], "caution": "Some of these results are doubtful; see the notes after them.", "structure": {"cell": {"a": 9.12, "b": 14.972, "c": 5.209, "beta": 92.09}, "sites": [["Ag", "2a", 0, 0, 0], ["Ag", "2d", 0, 0.5, 0.5], ["P", "4g", 0, 0.3265, 0], ["Se", "4i", 0.2245, 0, 0.6209], ["Se", "8j", 0.1118, 0.1215, 0.3958], ["F", "8j", 0.0899, 0.3288, 0.2727], ["F", "8j", 0.1073, 0.2513, 0.8945], ["F", "8j", 0.1088, 0.4046, 0.8962]], "relaxed_in": "r²SCAN+rVV10", "starting_structure": "a guess, made by putting other elements into another crystal's structure, and relaxing or resizing it with learned potentials"}, "values": {"gap_slope_with_pressure_meV_per_GPa": -18.7, "gap_slope_with_log_volume_eV": 0.54, "least_direct_gap_slope_with_log_volume_eV": 0.37, "hydrostatic_bulk_modulus_GPa": 29.0}, "ground_state": {"method": "r²SCAN+rVV10", "program": "dft", "energy_above_hull_meV_per_atom": 0, "band_gap_eV": 2.0, "magnetic_order": "none"}, "notes_on_the_results": {"notes": ["With 2% less and more volume (steps of 0.02 in ln V), and the shape and atoms relaxed, the pressure changes by +0.62 and −0.54 GPa, which is a bulk modulus of 29.0 GPa. Each 1% of volume changes a by 0.33%, b by 0.40% and c by 0.27%, and the angles too.", "The r²SCAN+rVV10 gap changes by −10 meV when squeezed and by +12 meV when stretched, so dE/d ln V is 0.54 eV and dE/dP is −18.7 meV per GPa.", "The least direct gap changes by −6 meV when squeezed and by +8 meV when stretched, so its dE/d ln V is 0.37 eV and its dE/dP is −12.7 meV per GPa.", "Its elastic constants didn't settle whether the structure is mechanically stable, and these results are for it with its symmetry kept.", "A slope of under 1 eV in the volume is within the method's error, so even its sign is unsure."]}, "run_times": {"this_property": ["r²SCAN+rVV10 relaxation in a fixed cell, 9 runs (22 atoms, 120 k-points): from 17 s (1 step) to 41 s (5 steps) on 16 vCPUs (AMD EPYC), summing to 4.5 min.", "r²SCAN+rVV10 single point with band energies, 3 runs (22 atoms, 36 k-points): from 11 s (bands at 43 k-points) to 18 s (bands at 38 k-points) on 16 vCPUs (AMD EPYC), summing to 40 s.", "Together these used 82 vCPU-minutes."]}}